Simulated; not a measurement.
{"formula": "C3H9IN6O", "space_group": "P-1", "property": "spin–orbit splittings at the band edges", "method": {"name": "r²SCAN with spin–orbit coupling", "program": "dft", "known_error": "In our tests on 11 semiconductors with no atom heavier than tellurium, r²SCAN's split-off energies were typically 5% under the measured ones (in Carrier and Wei, arXiv:cond-mat/0403409), while its gaps are usually too narrow, and its spin splittings have had only one test against measurement (Sakano et al., arXiv:1205.3005)."}, "notes": ["The bands, and so the gap, were made self-consistent with spin–orbit coupling, with no atom moved.", "The crystal has an inversion, which with time reversal keeps every level twofold, so no band's spins are split.", "Coordinates of k are in the reciprocal axes of the conventional cell.", "The remaining notes are on the crystal's structure and ground state.", "In a crystal of molecules, the gap in r²SCAN+rVV10 was typically 35 to 45% narrower than by G₀W₀ in our tests.", "With spin–orbit coupling a gap in r²SCAN+rVV10 is usually too narrow, so it needn't be nearer the real one than the gap without."], "structure": {"cell": {"a": 6.355, "b": 6.655, "c": 11.077, "alpha": 106.44, "beta": 95.16, "gamma": 108.7}, "sites": [["C", "2i", 0.0403, 0.3305, 0.1328], ["C", "2i", 0.2021, 0.1038, 0.2057], ["C", "2i", 0.2941, 0.2072, 0.0331], ["H", "2i", 0.0266, 0.7628, 0.707], ["H", "2i", 0.1174, 0.4752, 0.917], ["H", "2i", 0.1362, 0.0158, 0.3641], ["H", "2i", 0.1832, 0.5451, 0.7801], ["H", "2i", 0.2228, 0.595, 0.5574], ["H", "2i", 0.2725, 0.8487, 0.5768], ["H", "2i", 0.3246, 0.9151, 0.2873], ["H", "2i", 0.3896, 0.2705, 0.8729], ["H", "2i", 0.5105, 0.1026, 0.9272], ["O", "2i", 0.1661, 0.7156, 0.5873], ["N", "2i", 0.0609, 0.2215, 0.2178], ["N", "2i", 0.0996, 0.5586, 0.8539], ["N", "2i", 0.1544, 0.3239, 0.0381], ["N", "2i", 0.2114, -0.0065, 0.2873], ["N", "2i", 0.3218, 0.0944, 0.1137], ["N", "2i", 0.414, 0.2014, 0.9411], ["I", "2i", 0.3995, 0.2897, 0.6314]], "relaxed_in": "r²SCAN+rVV10", "starting_structure": "a measured one from the Crystallography Open Database"}, "values": {"r²SCAN_gap_without_the_coupling_eV": 3.91, "r²SCAN_gap_with_the_coupling_eV": 3.72, "valence_top_at": "near k = (−0.5, 0.17, 0.17)", "conduction_bottom_at": "near k = (0.02, −0.47, 0.33)", "valence_spin_splitting_meV": 0, "valence_spin_splitting_coefficient_α_eV_Å": 0, "conduction_spin_splitting_meV": 0, "conduction_spin_splitting_coefficient_α_eV_Å": 0}, "ground_state": {"method": "r²SCAN+rVV10", "program": "dft", "energy_above_hull_meV_per_atom": 26, "magnetic_order": "none"}, "notes_on_the_results": {"notes": ["Without the coupling, neither edge is a threefold level that lies clear of the other bands, so no split-off energy is given.", "The remaining notes are on the crystal's structure and ground state.", "Its volume ends 5% smaller than in the measured structure from which it began. The calculation leaves out thermal and zero-point expansion."]}, "run_times": {"this_property": ["r²SCAN single point, 2 runs (40 atoms): 10 s (24 k-points) and 37 s (108 k-points) on 16 vCPUs (Intel Xeon).", "r²SCAN single point with band energies, 2 runs (40 atoms, 24 k-points): 6 s (bands at 39 k-points) and 23 s (bands at 112 k-points) on 16 vCPUs.", "r²SCAN+SOC single point with band energies (40 atoms, 24 k-points, with a search for the band edges over many further k-points): 30 s on 16 vCPUs (Intel Xeon).", "Together these used 28 vCPU-minutes."]}}